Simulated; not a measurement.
{"formula": "Sr11Ga4Sn3", "space_group": "Fm-3m", "property": "dilute substitutional solute", "of": {"solute": "Ru"}, "method": {"name": "r²SCAN supercell, relaxed in a fixed cell and corrected for its strain", "program": "dft", "known_error": "In pure non-magnetic metals, plain r²SCAN missed 22 measured heats of solution by 0.13 eV on average and up to 0.5, 32 changes of volume by 0.6 Å³ and up to 3.8, with transition metals' the worst, and 18 bindings with a vacancy by 0.07 eV and up to 0.2, and all three heats at saturation were 0.3 to 0.7 eV too high; no compound was checked; no magnet was checked in this functional."}, "notes": ["One atom of Ru took the place of one of Sr or Ga or Sn in an antiferromagnetic supercell of 72 atoms that repeats every 12.2 Å, and the atoms were relaxed in the fixed cell. Each of nine unlike sites was calculated.", "An element's sites are numbered in the order in which the structure lists them.", "The values leave out spin–orbit coupling."], "caution": "The crystal's structure or ground state is in some doubt; see the notes after the results.", "values": {"heat_of_solution_from_its_element_eV": null, "heat_of_solution_at_saturation_eV": null, "change_of_volume_Å3_per_solute_atom": null}, "structure": {"cell": {"a": 17.218}, "sites": [["Sr", "4a", 0, 0, 0], ["Sr", "4b", 0.5, 0.5, 0.5], ["Sr", "32f", 0.3691, 0.3691, 0.3691], ["Sr", "48h", 0, 0.1668, 0.1668], ["Ga", "32f", 0.1944, 0.1944, 0.1944], ["Sn", "24e", 0.2836, 0, 0]], "relaxed_in": "r²SCAN", "starting_structure": "a calculated one from the Materials Project"}, "ground_state": {"method": "r²SCAN", "program": "dft", "energy_above_hull_meV_per_atom": 16, "magnetic_order": "antiferromagnetic"}, "notes_on_the_results": {"notes": ["With the Ru on Sr4, a check fails. Of the 55 atoms over 5.7 Å away, it moves 1 by more than the 0.5 Å that is allowed. The largest such move is Sr's 0.67 Å, so the supercell may be too small for it, or the crystal unstable. So the numbers below are only as calculated, and none counts as a value.", "Its heat of solution on Sr1 is 1.43 eV, counted from hcp Ru (space group P6_3/mmc). That is for the growth of the host that favours the solute most, with a chemical potential, counted from the element at 0 K, of 0.00 eV for Sr, in equilibrium with elemental Sr. The heat would be 1.45 eV on Ga, 1.45 eV on Sn, 1.62 eV on Ga, 1.63 eV on Sr4, 1.80 eV on Sr4, 2.76 eV on Sr3, 3.08 eV on Sr3 and 3.82 eV on Sr2, in the growth that favours each. None of the compounds of Ru that were calculated would form first in that growth, so the heat at saturation is the same. The higher the heat at saturation, the less dissolves.", "With the Ru on Sr1, relaxing moves the nearest atoms: 12 Sr by 0.18 Å inwards on average. The Ru stays on the site, and as nearest neighbours has 12 Sr at 3.83 to 3.93 Å. By the cell's stress and the host's bulk modulus, each atom of Ru would shrink the crystal by 44.1 Å³, or 124% of a mean atom's volume. For the fixed cell's strain, 0.05 eV has been taken off its energy there. For a large misfit, larger cells changed the heats by up to 0.2 eV in our three tests, and may change them by more. The Ru has a moment of 2.06 μB. A real solute's may fluctuate or be screened, which this calculation can't show, and its size and heat depend on it. The cell has a net moment of 0.43 μB, along the solute's.", "On Ga the Ru would change the volume by +8.7 Å³, has a moment of 1.13 μB, and has 3 Ga at 2.42 Å. On Sn it would change the volume by −2.4 Å³, ends 2.08 Å off the site, has next to no moment, and has 5 Sr at 2.62 to 2.90 Å. On Ga it would change the volume by −4.3 Å³, has a moment of 0.95 μB, and has 3 Ga at 2.59 Å.", "With the Ru on Sr3, a check fails. Of the 54 atoms over 5.8 Å away, it moves 1 by more than the 0.5 Å that is allowed. The largest such move is Sr's 0.52 Å, so the supercell may be too small for it, or the crystal unstable. It changes the moments of atoms over 5.8 Å away by up to 0.3 μB, so the supercell has left the crystal's magnetic state. With the Ru on Sr3, a check fails. Of the 54 atoms over 5.8 Å away, it moves 1 by more than the 0.5 Å that is allowed. The largest such move is Sr's 0.84 Å, so the supercell may be too small for it, or the crystal unstable. That bears only on a much dearer site's figure.", "No site between the atoms was calculated. Each cell was relaxed again after the Ru had been pushed 0.3 Å off its place, so that no symmetry could hold it. That lowered the cell's energy by 0.91 eV for the lone Ru on Sr4, 1.17 eV for the lone Ru on Sr4, 0.68 eV for the lone Ru on Sr3 and 0.04 eV for the lone Ru on Sr2, and the results above are for those forms. A lower form may still have been missed. Zero-point motion and the entropy of vibrations are left out.", "The remaining notes are on the crystal's structure and ground state.", "DFT often gives a metal weak moments that the real one lacks, so this one's may not be real."]}, "run_times": {"this_property": ["Choice of a supercell: 2 s on 16 vCPUs (AMD EPYC).", "r²SCAN single point, 45 runs (72 atoms, spin-polarised): from 49 s to 32 min (both of those: 16 k-points) on 16 vCPUs, summing to 7.3 h.", "r²SCAN single point, 8 runs (72 atoms, 64 k-points, spin-polarised): 14 to 45 min each on 32 vCPUs (Intel Xeon), summing to 2.9 h.", "r²SCAN relaxation in a fixed cell, 33 runs (72 atoms, 16 k-points, spin-polarised): from 53 s (4 steps) to 67 min (21 steps) on 16 vCPUs, summing to 12 h.", "Together these used 406 vCPU-hours.", "Its runs, timed or not, include those on the perfect crystal, but not any shared ones behind its elements' energies and its competing phases."]}}